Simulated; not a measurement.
{"material": "amorphous Ta₅₃Si₂₁Al₁₃Ti₁₃ oxide", "family": "optical oxide films and glasses", "design": {"base": "Ta", "second": "Al", "second_percent": 13, "third": "Ti", "third_percent": 13, "fourth": "Si", "fourth_percent": 21}, "nominal_atomic_percent": {"Al": 4.06, "O": 68.75, "Si": 6.56, "Ta": 16.56, "Ti": 4.06}, "method": "One cell of this glass, which learned potentials quenched from the melt and DFT then relaxed. One cell's values scatter about the glass's. Springs kept the hot anions from pairing. So fast a quench leaves more disorder than a real glass has, and the composition may really crystallise or unmix. VASP then calculated the cells in r²SCAN+rVV10 at one k-point, without spin. A learned potential proposes how the ions follow a strain or a field, and directions in which it slides are pinned. That can leave one cell's modulus a fifth too high. The moduli are Voigt's averages, an upper bound. Neighbours are counted within 1.32 times the cation's usual distance to its three nearest anions, and their means are over the cations. The mean bond length averages each kind of bond's median. The formation energy is from the elements' crystals and molecules, with no correction. The electrons' responses are plain r²SCAN's. The spectrum is of independent electrons on a finer mesh, with the empty bands raised by HSE06's shift. Tauc's line is fitted where α is 30,000 to 200,000 per cm, and no gap is given where it ends well below the cells' lowest transitions. The index is at 633 nm, from ε∞ in a finite field, with that spectrum's dispersion.", "check_against_measurements": {"summary": "Against measurements on dense films and bulk glasses of oxides and oxynitrides, this method's mean error, and its root-mean-square error in a change, were: density 1% low and 5% (45 cases); Young's modulus 18% low and 21% (29 cases); index 1% high and 3% (34 cases); dielectric constant κ 3% low and 37% (76 cases); Tauc gap 13% low and 23% (31 cases, and 1 with no value). Over amorphous materials of all sorts, they were 1% high and 2% for 50 bond lengths, and 1% high and 13% for 53 coordination numbers. No formation energy or thermal conductivity was compared.", "properties": {"density": {"bar": "met", "least_change_taken_as_resolved": "12%"}, "Young's modulus": {"bar": "missed, with an error in a change of 21% (23% among films), against a bar of 11% and 64% for predicting no change", "least_change_taken_as_resolved": "26%"}, "refractive index": {"bar": "missed, with an error in a change of 4.1% among films, against a bar of 3.5% and 19% for predicting no change", "least_change_taken_as_resolved": "7%"}, "dielectric constant κ": {"bar": "missed, with an error in a change of 37% (45% among films), against a bar of 15% and 90% for predicting no change", "least_change_taken_as_resolved": "57%"}, "Tauc gap": {"bar": "missed, with an error in a change of 23%, against a bar of 9% and 39% for predicting no change", "least_change_taken_as_resolved": "26%"}, "mean bond length": {"bar": "missed, with an error in a change of 2.7% among films, against a bar of 2% and 22% for predicting no change", "least_change_taken_as_resolved": "4%"}, "mean coordination number": {"bar": "missed, with an error in a change of 13% (15% among films), against a bar of 10% and 69% for predicting no change", "least_change_taken_as_resolved": "17%"}}}, "atoms_in_the_cell": {"Al": 4, "O": 66, "Si": 6, "Ta": 16, "Ti": 4}, "density_g_per_cm3": 5.71, "youngs_modulus_gpa": 107.475, "mean_coordination": 5.233, "mean_bond_length_angstrom": 1.889, "formation_energy_ev_per_atom": -3.056, "bulk_modulus_gpa": 71.522, "shear_modulus_gpa": 43.006, "failures": [], "structure_from_the_learned_potential": {"cubic_cell_side_angstrom": 10.925, "positions_angstrom": {"Al": [[4.443, 4.779, 8.097], [6.856, 6.808, 2.285], [8.282, 2.007, 0.934], [2.08, 0.695, 1.97]], "O": [[10.174, 2.33, 6.37], [0.875, 5.697, 5.547], [5.9, 5.616, 7.701], [8.32, 9.682, 0.375], [7.903, 3.432, 7.91], [10.038, 9.431, 6.467], [7.864, 8.153, 2.913], [9.302, 3.344, 1.411], [9.385, 4.979, 6.736], [2.714, 3.091, 4.836], [8.02, 1.073, 6.235], [8.523, 3.687, 4.354], [4.21, 1.747, 10.635], [1.916, 9.647, 5.478], [9.808, 6.071, 9.983], [10.415, 0.895, 8.435], [1.93, 2.526, 9.358], [6.382, 10.432, 2.36], [10.648, 7.11, 7.372], [5.399, 6.862, 3.413], [1.301, 3.536, 6.728], [9.787, 9.411, 3.358], [4.638, 4.017, 9.659], [6.639, 2.626, 0.946], [8.336, 10.09, 8.19], [4.133, 4.098, 1.25], [3.724, 9.076, 0.223], [4.192, 1.027, 6.295], [10.596, 0.458, 4.939], [2.52, 6.656, 1.633], [1.224, 10.096, 2.296], [4.557, 9.452, 3.863], [1.798, 0.878, 3.848], [3.974, 6.681, 10.351], [4.924, 4.075, 3.892], [3.144, 10.507, 8.658], [10.159, 8.633, 9.563], [1.524, 1.027, 6.779], [3.82, 0.188, 1.85], [8.173, 1.245, 10.276], [2.064, 4.854, 10.698], [9.611, 6.836, 4.867], [6.476, 7.646, 6.054], [2.662, 5.476, 3.724], [4.172, 3.792, 6.647], [8.123, 6.943, 8.045], [6.434, 2.936, 5.717], [0.117, 5.676, 2.704], [6.402, 7.692, 0.756], [8.52, 5.882, 2.572], [5.835, 8.039, 8.634], [5.068, 1.203, 3.853], [6.107, 5.34, 1.619], [0.126, 3.234, 3.82], [1.961, 2.432, 1.5], [5.795, 10.189, 10.14], [10.186, 7.682, 1.158], [1.274, 7.309, 10.36], [10.292, 3.722, 8.988], [8.765, 0.847, 2.172], [3.738, 6.624, 5.564], [4.258, 9.166, 6.472], [1.912, 0.308, 0.141], [7.394, 4.783, 10.071], [0.895, 7.803, 3.554], [2.86, 5.523, 7.719]], "Si": [[6.547, 7.047, 7.578], [4.91, 10.776, 2.991], [2.467, 6.396, 10.919], [10.363, 6.137, 6.128], [1.579, 6.416, 2.958], [10.587, 7.386, 10.529]], "Ta": [[3.577, 10.887, 10.493], [3.032, 10.614, 6.78], [4.862, 7.981, 5.105], [2.596, 4.953, 5.962], [8.828, 4.933, 8.719], [9.757, 7.408, 3.033], [4.732, 2.55, 5.171], [5.946, 4.118, 0.172], [2.858, 3.124, 0.059], [0.717, 9.966, 4.04], [9.606, 4.216, 2.984], [0.527, 2.488, 8.163], [9.623, 0.345, 6.772], [8.191, 10.016, 2.17], [0.983, 2.165, 5.096], [5.211, 8.209, 10.416]], "Ti": [[8.204, 2.985, 6.173], [4.41, 5.249, 2.776], [9.488, 8.4, 7.925], [7.616, 10.585, 9.818]]}}, "structure_relaxed_by_dft": {"cubic_cell_side_angstrom": 10.872, "positions_angstrom": {"Al": [[4.35, 4.785, 8.094], [6.814, 6.72, 2.207], [8.31, 1.968, 0.922], [2.124, 0.785, 2.014]], "O": [[10.14, 2.298, 6.339], [0.82, 5.648, 5.494], [5.839, 5.587, 7.71], [8.252, 9.608, 0.269], [7.882, 3.295, 7.897], [10.044, 9.351, 6.426], [7.811, 8.094, 2.853], [9.367, 3.297, 1.33], [9.246, 4.884, 6.679], [2.728, 3.079, 4.798], [7.986, 1.046, 6.119], [8.454, 3.591, 4.258], [4.451, 1.9, 10.664], [1.929, 9.597, 5.436], [9.614, 6.028, 10.009], [10.336, 0.888, 8.399], [1.963, 2.568, 9.239], [6.421, 10.433, 2.296], [10.552, 6.971, 7.38], [5.387, 6.808, 3.362], [1.285, 3.52, 6.665], [9.747, 9.345, 3.352], [4.509, 4.057, 9.647], [6.689, 2.537, 1.17], [8.286, 10.034, 8.079], [4.06, 3.992, 1.31], [3.66, 9.139, 0.211], [4.172, 1.036, 6.28], [10.572, 0.448, 4.879], [2.5, 6.608, 1.625], [1.193, 10.155, 2.193], [4.59, 9.424, 3.803], [1.878, 0.841, 3.872], [3.863, 6.677, 10.271], [4.953, 4.08, 3.899], [3.246, 10.558, 8.665], [10.092, 8.581, 9.498], [1.501, 0.998, 6.765], [3.87, 0.255, 1.85], [8.108, 1.264, 10.188], [1.999, 4.743, 10.724], [9.512, 6.781, 4.857], [6.464, 7.595, 6.02], [2.644, 5.445, 3.725], [4.099, 3.793, 6.647], [8.058, 6.878, 8.024], [6.384, 3.002, 5.78], [0.101, 5.656, 2.695], [6.302, 7.655, 0.73], [8.456, 5.82, 2.525], [5.799, 8.052, 8.589], [5.135, 1.224, 3.869], [6.023, 5.267, 1.524], [0.131, 3.222, 3.822], [1.907, 2.541, 1.688], [5.745, 10.208, 10.1], [10.101, 7.686, 1.159], [1.188, 7.179, 10.297], [10.23, 3.735, 8.961], [8.887, 0.776, 2.079], [3.72, 6.622, 5.529], [4.279, 9.142, 6.429], [2.127, 0.74, 0.118], [7.293, 4.539, 10.054], [0.902, 7.785, 3.525], [2.807, 5.572, 7.665]], "Si": [[6.491, 7.014, 7.552], [4.973, 10.767, 2.978], [2.388, 6.295, 10.872], [10.252, 6.036, 6.102], [1.565, 6.381, 2.957], [10.457, 7.324, 10.483]], "Ta": [[3.782, 0.086, 10.47], [3.034, 10.562, 6.773], [4.87, 7.949, 5.045], [2.566, 4.951, 5.915], [8.681, 4.861, 8.723], [9.684, 7.355, 3.029], [4.709, 2.568, 5.161], [5.811, 3.856, 0.226], [2.757, 2.994, 0.104], [0.753, 9.916, 3.971], [9.566, 4.161, 2.926], [0.497, 2.493, 8.118], [9.576, 0.322, 6.717], [8.205, 9.934, 2.085], [0.995, 2.139, 5.078], [5.098, 8.163, 10.352]], "Ti": [[8.164, 2.978, 6.13], [4.391, 5.202, 2.744], [9.443, 8.333, 7.857], [7.575, 10.554, 9.707]]}}, "run_times": ["melt and quench on the learned potential PET-MAD-S 1.6 (with VASP's single points, to correct its pressure), 6 runs (96 to 99 atoms): 6,638 to 7,207 s each on 4 vCPUs (AMD EPYC).", "r²SCAN+rVV10 relaxation in VASP, 6 runs (96 to 99 atoms): 743 to 1,677 s each on 16 vCPUs (AMD EPYC, Intel Xeon).", "r²SCAN response to a field in VASP, 4 runs (96 to 99 atoms): 965 to 2,321 s each on 16 vCPUs (AMD EPYC, Intel Xeon).", "r²SCAN+rVV10 force constants in VASP, 4 runs (96 to 99 atoms): 542 to 884 s each on 16 vCPUs (AMD EPYC).", "r²SCAN+rVV10 elastic constants in VASP, 6 runs (96 to 99 atoms): 1,264 to 1,607 s each on 16 vCPUs (AMD EPYC).", "HSE06 levels in VASP, 4 runs (96 to 99 atoms): 148 to 257 s each on 16 vCPUs (AMD EPYC).", "r²SCAN optical spectrum in VASP, 4 runs (96 to 99 atoms): 462 to 820 s each on 16 vCPUs (AMD EPYC).", "r²SCAN response to a field in VASP (again, by damped steps, as the Born charges had missed their sum rule) (96 atoms): 2,369 s on 16 vCPUs (AMD EPYC)."]}